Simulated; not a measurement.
{"formula": "CsBC2F8", "space_group": "P2_1/m", "property": "elastic stiffness", "method": {"name": "r²SCAN, from the stresses under small strains with the atoms relaxed, at 0 K", "program": "dft", "known_error": "In our tests of r²SCAN on semiconductors and insulators without moments, the bulk modulus was typically 6% from the measured one (167 crystals), and the shear modulus 4%, mostly too high (57)."}, "notes": ["The remaining notes are on the crystal's structure and ground state.", "The gap of a halide in r²SCAN is typically 25 to 35% too narrow, by our tests."], "caution": "Some of these results are doubtful; see the notes after them.", "structure": {"cell": {"a": 5.966, "b": 7.516, "c": 8.189, "beta": 101.09}, "sites": [["Cs", "2e", 0.0113, 0.25, 0.2248], ["B", "2e", 0.6815, 0.25, 0.799], ["C", "2e", 0.422, 0.25, 0.8366], ["C", "2e", 0.6874, 0.25, 0.5975], ["F", "2e", 0.4253, 0.25, 1.0041], ["F", "2e", 0.4783, 0.25, 0.4949], ["F", "4f", 0.2018, 0.6061, 0.451], ["F", "4f", 0.2062, 0.5971, 0.1268], ["F", "4f", 0.2953, 0.1057, 0.7757]], "relaxed_in": "r²SCAN", "starting_structure": "a measured one from the Crystallography Open Database"}, "values": {"bulk_modulus_GPa": null, "shear_modulus_GPa": null, "young_modulus_GPa": null, "poisson_ratio": null, "elastically_stable": null, "elastic_constants_GPa": null, "density_g_per_cm3": 2.95}, "ground_state": {"method": "r²SCAN", "program": "dft", "energy_above_hull_meV_per_atom": 310, "magnetic_order": "none"}, "notes_on_the_results": {"notes": ["A strain of about 1% moves atoms by up to 0.36 Å, too far for the stresses to be taken as linear in it, so there are no reliable elastic constants. The crystal is very soft along that motion, or unstable. Atoms of the site F2, counting that element's sites in the structure's order, move furthest, one of them roughly along b, under the strain ε₂ = +1%, ε₄ = −1.5% (x along a and y in the plane of a and b).", "A linear fit to the stresses all the same gives, in GPa, C₁₁ = 19.2, C₁₂ = 10.2, C₁₃ = 9.9, C₂₂ = 25.4, C₂₃ = 6.6, C₃₃ = 21.8, C₄₄ = −2.3, C₅₅ = 7.3, C₆₆ = 1.5, C₁₅ = −1.5, C₂₅ = −1.3, C₃₅ = 0.1, C₄₆ = 0.1 (atoms relaxed under strains of about 1%, x along a and y in the plane of a and b). By those the crystal would be mechanically unstable, but such a fit can't show that it is. These numbers may be far off, and don't count as results."]}, "run_times": {"this_property": ["r²SCAN relaxation in a fixed cell for the elastic constants, 8 runs (24 atoms, 48 k-points): from 19 s (6 steps) to 56 s (11 steps) on 16 vCPUs (AMD EPYC), summing to 3.9 min."]}}